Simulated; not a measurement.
{"property": "core-level binding energies and their shifts (XPS)", "surface": "hydroxylated monoclinic HfO₂(-111), with 2.3 terminal OH and 2.3 bridging OH per nm²", "species": "What this step leaves on the surface.", "step": "Co-reactant's ligand exchange, on hydroxylated monoclinic HfO₂(-111), with 2.3 terminal OH and 2.3 bridging OH per nm²: first Hf(NEtMe)₄ binds at O–H and loses NEtMe as HNEtMe; and in this step H₂O replaces the grafted group's NEtMe with OH, releasing HNEtMe", "equation": "O–Hf(NEtMe)₃* + H₂O → O–Hf(NEtMe)₂(OH)* + HNEtMe", "notation": "A star marks what is bound to the surface. The atoms before a grafted atom count the surface's hydrogens that its ligands have taken, and it may be bonded to more. NEtMe is ethylmethylamido.", "molecules": ["Hf(NEtMe)₄, tetrakis(ethylmethylamido)hafnium (TEMAH)", "H₂O, water", "HNEtMe, ethylmethylamine"], "structure_from": "r²SCAN+rVV10 in our DFT code relaxed it, after a search with a learned potential. In that functional the step's energy is -0.92 eV, where a negative one is downhill. That doesn't show that the step occurs, and the product may have lower forms.", "series": ["Core levels after a step on several surfaces: first Hf(NEtMe)₄ binds at X–H and loses NEtMe as HNEtMe; and in this step H₂O replaces the grafted group's NEtMe with OH, releasing HNEtMe, changing the surface", "Core levels after a step on hydroxylated monoclinic HfO₂(-111), with 2.3 terminal OH and 2.3 bridging OH per nm²: first M(NEtMe)₄ binds at O–H and loses NEtMe as HNEtMe; and in this step H₂O replaces the grafted group's NEtMe with OH, releasing HNEtMe, changing the central atom M", "Core levels after a step on hydroxylated monoclinic HfO₂(-111), with 2.3 terminal OH and 2.3 bridging OH per nm²: first HfL₄ binds at O–H and loses L as HL; and in this step H₂O replaces the grafted group's L with OH, releasing HL, changing the ligand L", "Core levels after a step on hydroxylated monoclinic HfO₂(-111), with 2.3 terminal OH and 2.3 bridging OH per nm²: H₂O replaces one NEtMe of grafted Hf(NEtMe)₄, changing the number of ligands lost to the surface before"], "slab": "The slab was cut from the bulk crystal, with 3 trilayers, of which the lowest is held. Water was split on it, at places that were sought with the learned potential PET-MAD and ranked in r²SCAN+rVV10. Its back has the same ending, which is held too. Here its cell has 79 O, 37 Hf, 28 H, 6 C and 2 N in all, on 1.31 nm², which makes 0.76 of the added species per nm². A terminal OH can lean over to bridge two Hf at almost no change of energy, so an adsorbate can move it. On the like face of ZrO₂ every OH is bridging.", "definition": "A binding energy is the energy that takes one electron out of that atom's core shell, with the other electrons relaxed and the nuclei held, as in the main line of an X-ray photoelectron spectrum (XPS). It counts from the clean face's vacuum level, with the substrate's own lines held where they are on the clean face, as spectra are aligned in practice. A measured spectrum counts from the sample's Fermi level, and so lies several eV lower, so it's the distances between the lines here, the substrate's included, that compare with one. A shift is this line less the other, so that a positive one is a higher binding energy. Its initial-state part is the change in the depth of the shell's Kohn–Sham level without a hole, and its final-state part is the rest, which is negative where the hole is better screened. Satellites, multiplets and vibrations are left out.", "method": "Plane-wave PAW DFT in VASP 6.6.1, in r²SCAN, HSE06 and PBEsol, all on that one structure, with a cutoff of 450 eV, real-space projectors, Gaussian smearing of 0.05 eV, the Γ point, and the Coulomb kernel cut off across the vacuum. The PAW files are O, Hf_sv_GW, H, C and N_GW. Each energy is the difference of two self-consistent total energies, with and without the hole (ΔSCF). The hole is spherical and has no spin, and the rest of the core is frozen. The runs have no spin. The electron leaves the slab. Our own classical correction turns the thin slab, with a hole in every cell, into a thick solid with one hole. It treats the hole as a charge in a layered dielectric (after Komsa and Pasquarello, Phys. Rev. Lett. 110, 095505, 2013), whose permittivity is the slab's own answer to a field in r²SCAN. With a hole the bands' fillings are held, with few or no empty bands, so VASP's warnings of too few bands and of their order are expected. The energy is minimised until a step gains under 3 meV, or for at most 16 steps (twice, if those still gain over 30), in PBEsol from the ground state's orbitals, and then in each other functional from the last one's. That aims at the state which grows out of the ground state, though where the hole pulls an empty level down, electrons can drift into it. Charges are Bader's, from critic2, and count the hole's own. They're only a rough guide to a shift, since a hole makes its atom's basin swell, and the border between two atoms of one element moves easily. So a species' gain of Bader electrons overstates what the hole draws from the slab, most of all where its atom is bonded to the surface. A bond here is a distance within about 0.4 Å of the sum of two covalent radii.", "scale": "The calculation gives only differences, so each functional is made to match one measured line of each element, which no shift depends on: Hf 4f7/2 at 14.2 eV from the Fermi level in hafnium (as given by the X-Ray Data Booklet), with HSE06 made to match r²SCAN on HfCl4 gas instead; O 1s at 539.9 eV in H2O gas (as given by Ozaki et al., 2016); N 1s at 405.52 eV in NH3 gas (as given by Jana and Herbert, 2023); C 1s at 290.84 eV in CH4 gas (as given by Wang and Chong, 2025). ", "known_errors": "Our lab check was on OH, water and small molecules on oxides, half of them on TiO₂. r²SCAN missed 14 measured shifts between two lines of one element in one sample by 0.30 eV on average, or 11% of their mean size (HSE06 by 0.31 eV and PBEsol by 0.29 eV), and by 1.1 at most, and had the right sign in 14 of the 14 of 0.2 eV or more. It missed 4 distances between lines of unlike elements by 0.34 eV on average, or 0.16% (HSE06 by 0.26 eV and PBEsol by 0.53 eV), and by 0.5 at most. That met our own marks. It had no case like this one, with such a species on this sort of substrate, so these values' errors may be larger. A transition metal's own line in a compound is less sure: r²SCAN missed 6 measured shifts of Ti, Cr, Fe and Co between gases by 0.45 eV on average, or 18% (HSE06 by 0.30 eV). The scale of Hf is set in a metallic crystal, and carries over to other materials less well. On such scales r²SCAN's binding energies of gases were off from measurements by -0.1 to +0.1 eV for Sn, -1.2 to -0.3 eV for Ti, -1.1 to -0.3 eV for Cr, +0.3 to +0.4 eV for Fe and +0.2 to +0.9 eV for Co (at most 0.3%), and no other element was tested. A distance between such a line and another element's has that error too, and shifts between like compounds should be surer. On the molecules by which we chose the PAW files, r²SCAN's shifts differed on average from those of all-electron PySCF, whose whole core relaxes, by 0.04 eV for Hf (2%; 3 molecules; 0.25 eV in the final-state part alone), 0.03 eV for O (2%; 8 molecules; 0.05 eV in the final-state part alone), 0.04 eV for N (1%; 8 molecules; 0.02 eV in the final-state part alone) and 0.05 eV for C (1%; 10 molecules; 0.03 eV in the final-state part alone). In tests on a few insulators and semiconductors, a line moved by 0.03 eV on average and 0.16 at most with the holes twice as far apart, at the same coverage (21 holes, in PBEsol); by 0.03 eV on average and 0.10 at most with a thicker slab (9 holes, in PBEsol); by 0.01 eV on average and 0.08 at most with a finer k-mesh (15 holes, in PBEsol); by 0.03 eV on average and 0.13 at most with a cutoff of 600 eV and exact projectors (9 holes, in r²SCAN). Between our thin slabs of one compound, the distance of the substrate's own lines from each other varies by up to about 0.4 eV (0.7 in SrTiO₃). No shift of a surface species from a free molecule was checked against measurements, and such a one also has the error of the face's vacuum level. The lines are for this coverage, and include the field of the species in the other cells. In three PBEsol tests outside metals, a quarter of the coverage moved a line by 0.14 to 0.37 eV, or 14 to 27% of the species' change to the vacuum level. A line also depends on its structure: bonds 0.02 Å shorter moved one molecule's Hf 4f by 0.22 eV.", "substrate": {"about": "Its own lines are of a hole on one atom near the clean slab's middle, which is only 5 Å under its outermost atoms, moved by their initial-state shifts to the mean of that element's atoms there.", "binding_energy_eV": {"Hf 4f7/2": {"r²SCAN": 21.33, "HSE06": 21.31, "PBEsol": 20.97}, "O 1s": {"r²SCAN": 535.2, "HSE06": 535.2, "PBEsol": 535.35}}, "standard_deviation_of_those_atoms'_levels_in_r²SCAN_eV": {"Hf": 0.05, "O": 0.21}, "electronic_permittivity_in_the_slab's_middle_in_r²SCAN": 4.5, "change_of_the_vacuum_level_from_the_clean_face's_in_r²SCAN_eV": -0.6}, "lines": [{"line": "Hf 4f7/2", "atom": "Hf1", "which_is": "Hf in C6H17HfN2O, bonded to 2 N and O, and to 2 O of the surface", "atoms_like_it_with_itself": 1, "bond_lengths_ang": {"N": [2.05, 2.16], "O": [2.08], "surface O": [1.9, 2.18]}, "height_over_the_clean_face's_outermost_heavy_atom_ang": 0.8, "binding_energy_eV": {"r²SCAN": 20.81, "HSE06": 20.79, "PBEsol": 20.49}, "shifts": [{"from": "the substrate's own line", "eV": {"r²SCAN": -0.52, "HSE06": -0.51, "PBEsol": -0.48}, "initial-state_part_in_r²SCAN_eV": -0.65, "final-state_part_in_r²SCAN_eV": 0.13}, {"from": "free Hf(NEtMe)4's Hf bonded to 4 N", "eV": {"r²SCAN": 0.67, "HSE06": 0.67, "PBEsol": 0.63}, "initial-state_part_in_r²SCAN_eV": 1.36, "final-state_part_in_r²SCAN_eV": -0.69}], "in_r²SCAN": {"bader_charge_without_and_with_the_hole_e": [2.46, 2.53], "species'_gain_of_bader_electrons_with_the_hole": 0.39, "correction_for_the_hole's_images_already_included_eV": 2.78}}, {"line": "O 1s", "atom": "O2", "which_is": "O in C6H17HfN2O, bonded to H and Hf, and to Hf of the surface", "atoms_like_it_with_itself": 1, "bond_lengths_ang": {"H": [0.96], "Hf": [2.08], "surface Hf": [2.17]}, "height_over_the_clean_face's_outermost_heavy_atom_ang": 0.5, "binding_energy_eV": {"r²SCAN": 537.32, "HSE06": 537.33, "PBEsol": 537.29}, "shifts": [{"from": "the substrate's own line", "eV": {"r²SCAN": 2.11, "HSE06": 2.13, "PBEsol": 1.95}, "initial-state_part_in_r²SCAN_eV": 1.03, "final-state_part_in_r²SCAN_eV": 1.08}, {"from": "free H2O's O bonded to 2 H", "eV": {"r²SCAN": -2.58, "HSE06": -2.57, "PBEsol": -2.61}, "initial-state_part_in_r²SCAN_eV": 0.66, "final-state_part_in_r²SCAN_eV": -3.24}], "in_r²SCAN": {"bader_charge_without_and_with_the_hole_e": [-1.34, -0.83], "species'_gain_of_bader_electrons_with_the_hole": 0.22, "correction_for_the_hole's_images_already_included_eV": 2.66}}, {"line": "N 1s", "atom": "N3", "which_is": "N in C6H17HfN2O, bonded to 2 C and Hf, and to Hf of the surface", "atoms_like_it_with_itself": 1, "bond_lengths_ang": {"C": [1.48, 1.48], "Hf": [2.16], "surface Hf": [2.4]}, "height_over_the_clean_face's_outermost_heavy_atom_ang": 0.7, "binding_energy_eV": {"r²SCAN": 403.03, "HSE06": 403.14, "PBEsol": 403.17}, "shifts": [{"from": "free Hf(NEtMe)4's N bonded to 2 C and Hf", "eV": {"r²SCAN": 0.28, "HSE06": 0.33, "PBEsol": 0.24}, "initial-state_part_in_r²SCAN_eV": 1.21, "final-state_part_in_r²SCAN_eV": -0.93}], "in_r²SCAN": {"bader_charge_without_and_with_the_hole_e": [-1.3, -1.21], "species'_gain_of_bader_electrons_with_the_hole": 0.22, "correction_for_the_hole's_images_already_included_eV": 2.74}}, {"line": "C 1s", "atom": "C4", "which_is": "C in C6H17HfN2O, bonded to 3 H and N", "atoms_like_it_with_itself": 2, "bond_lengths_ang": {"H": [1.09, 1.1, 1.1], "N": [1.45]}, "height_over_the_clean_face's_outermost_heavy_atom_ang": 3.8, "binding_energy_eV": {"r²SCAN": 290.75, "HSE06": 290.79, "PBEsol": 290.71}, "shifts": [{"from": "free Hf(NEtMe)4's C bonded to 3 H and N (the mean of 4 such atoms, at 290.79 eV in r²SCAN, which lie from 290.73 to 290.92)", "eV": {"r²SCAN": -0.03, "HSE06": -0.02, "PBEsol": -0.05}, "initial-state_part_in_r²SCAN_eV": 0.56, "final-state_part_in_r²SCAN_eV": -0.59}], "in_r²SCAN": {"bader_charge_without_and_with_the_hole_e": [0.39, -0.73], "species'_gain_of_bader_electrons_with_the_hole": 0.17, "range_of_the_like_atoms'_initial-state_shifts_from_this_one_eV": [0.0, 0.07], "correction_for_the_hole's_images_already_included_eV": 3.11}}, {"line": "N 1s", "atom": "N5", "which_is": "N in C6H17HfN2O, bonded to 2 C and Hf", "atoms_like_it_with_itself": 1, "bond_lengths_ang": {"C": [1.45, 1.46], "Hf": [2.05]}, "height_over_the_clean_face's_outermost_heavy_atom_ang": 2.8, "binding_energy_eV": {"r²SCAN": 402.63, "HSE06": 402.68, "PBEsol": 402.81}, "shifts": [{"from": "free Hf(NEtMe)4's N bonded to 2 C and Hf", "eV": {"r²SCAN": -0.12, "HSE06": -0.13, "PBEsol": -0.13}, "initial-state_part_in_r²SCAN_eV": 0.59, "final-state_part_in_r²SCAN_eV": -0.71}], "in_r²SCAN": {"bader_charge_without_and_with_the_hole_e": [-1.32, -1.21], "species'_gain_of_bader_electrons_with_the_hole": 0.2, "correction_for_the_hole's_images_already_included_eV": 2.99}}, {"line": "C 1s", "atom": "C6", "which_is": "C in C6H17HfN2O, bonded to 2 H, N and C", "atoms_like_it_with_itself": 2, "bond_lengths_ang": {"H": [1.1, 1.1], "N": [1.46], "C": [1.53]}, "height_over_the_clean_face's_outermost_heavy_atom_ang": 3.4, "binding_energy_eV": {"r²SCAN": 290.76, "HSE06": 290.81, "PBEsol": 290.76}, "shifts": [{"from": "free Hf(NEtMe)4's C bonded to 2 H, N and C", "eV": {"r²SCAN": -0.06, "HSE06": -0.05, "PBEsol": -0.07}, "initial-state_part_in_r²SCAN_eV": 0.66, "final-state_part_in_r²SCAN_eV": -0.72}], "in_r²SCAN": {"bader_charge_without_and_with_the_hole_e": [0.36, -0.73], "species'_gain_of_bader_electrons_with_the_hole": 0.14, "range_of_the_like_atoms'_initial-state_shifts_from_this_one_eV": [0.0, 0.06], "correction_for_the_hole's_images_already_included_eV": 3.08}}, {"line": "C 1s", "atom": "C7", "which_is": "C in C6H17HfN2O, bonded to 3 H and C", "atoms_like_it_with_itself": 2, "bond_lengths_ang": {"H": [1.09, 1.09, 1.09], "C": [1.53]}, "height_over_the_clean_face's_outermost_heavy_atom_ang": 3.6, "binding_energy_eV": {"r²SCAN": 290.01, "HSE06": 290.04, "PBEsol": 290.01}, "shifts": [{"from": "free Hf(NEtMe)4's C bonded to 3 H and C", "eV": {"r²SCAN": -0.1, "HSE06": -0.08, "PBEsol": -0.1}, "initial-state_part_in_r²SCAN_eV": 0.55, "final-state_part_in_r²SCAN_eV": -0.65}], "in_r²SCAN": {"bader_charge_without_and_with_the_hole_e": [-0.02, -1.09], "species'_gain_of_bader_electrons_with_the_hole": 0.12, "range_of_the_like_atoms'_initial-state_shifts_from_this_one_eV": [0.0, 0.22], "correction_for_the_hole's_images_already_included_eV": 3.12}}, {"line": "Hf 4f7/2", "atom": "Hf8", "which_is": "surface Hf bonded to 6 O, and to N of the species", "atoms_like_it_with_itself": 1, "bond_lengths_ang": {"O": [2.09, 2.1, 2.11, 2.12, 2.19, 2.28], "species N": [2.4]}, "height_over_the_clean_face's_outermost_heavy_atom_ang": -1.7, "binding_energy_eV": {"r²SCAN": 21.4, "HSE06": 21.4, "PBEsol": 21.02}, "shifts": [{"from": "the substrate's own line", "eV": {"r²SCAN": 0.07, "HSE06": 0.1, "PBEsol": 0.05}, "initial-state_part_in_r²SCAN_eV": 0.09, "final-state_part_in_r²SCAN_eV": -0.02}], "in_r²SCAN": {"bader_charge_without_and_with_the_hole_e": [2.65, 2.77], "correction_for_the_hole's_images_already_included_eV": 2.47}}, {"line": "O 1s", "atom": "O9", "which_is": "surface O bonded to 3 Hf, and to Hf of the species", "atoms_like_it_with_itself": 1, "bond_lengths_ang": {"Hf": [2.19, 2.22, 2.28], "species Hf": [2.18]}, "height_over_the_clean_face's_outermost_heavy_atom_ang": -1.3, "binding_energy_eV": {"r²SCAN": 535.15, "HSE06": 535.17, "PBEsol": 535.27}, "shifts": [{"from": "the substrate's own line", "eV": {"r²SCAN": -0.05, "HSE06": -0.02, "PBEsol": -0.07}, "initial-state_part_in_r²SCAN_eV": -0.1, "final-state_part_in_r²SCAN_eV": 0.05}], "in_r²SCAN": {"bader_charge_without_and_with_the_hole_e": [-1.36, -0.83], "correction_for_the_hole's_images_already_included_eV": 2.54}}, {"line": "Hf 4f7/2", "atom": "Hf10", "which_is": "surface Hf bonded to 6 O, and to O of the species", "atoms_like_it_with_itself": 1, "bond_lengths_ang": {"O": [2.01, 2.08, 2.14, 2.18, 2.22, 2.22], "species O": [2.17]}, "height_over_the_clean_face's_outermost_heavy_atom_ang": -1.6, "binding_energy_eV": {"r²SCAN": 21.48, "HSE06": 21.47, "PBEsol": 21.11}, "shifts": [{"from": "the substrate's own line", "eV": {"r²SCAN": 0.15, "HSE06": 0.17, "PBEsol": 0.13}, "initial-state_part_in_r²SCAN_eV": 0.02, "final-state_part_in_r²SCAN_eV": 0.13}], "in_r²SCAN": {"bader_charge_without_and_with_the_hole_e": [2.67, 2.83], "correction_for_the_hole's_images_already_included_eV": 2.47}}, {"line": "O 1s", "atom": "O11", "which_is": "surface O bonded to Hf, and to Hf of the species", "atoms_like_it_with_itself": 1, "bond_lengths_ang": {"Hf": [2.07], "species Hf": [1.9]}, "hydrogen_bonds": ["accepted from O, 1.91 Å from the H"], "height_over_the_clean_face's_outermost_heavy_atom_ang": 0.0, "binding_energy_eV": {"r²SCAN": 535.11, "HSE06": 535.09, "PBEsol": 535.24}, "shifts": [{"from": "the substrate's own line", "eV": {"r²SCAN": -0.1, "HSE06": -0.11, "PBEsol": -0.11}, "initial-state_part_in_r²SCAN_eV": -0.17, "final-state_part_in_r²SCAN_eV": 0.07}], "in_r²SCAN": {"bader_charge_without_and_with_the_hole_e": [-1.24, -0.74], "correction_for_the_hole's_images_already_included_eV": 2.65}}], "agreement_of_the_functionals": {"shifts_whose_sign_they_agree_on": 7, "shifts_whose_sign_they_disagree_on": 0, "other_shifts_within_0.1_eV_of_zero_in_one_or_more": 6, "their_mean_span": "0.05 eV, or 9% of the shifts' mean size"}, "clean_face's_top_atoms'_binding_energies_in_r²SCAN_eV": ["O bonded to H and Hf, 0.0 Å deep: 535.96", "Hf bonded to 7 O, 1.9 Å deep: 21.28", "Hf bonded to 7 O, 2.2 Å deep: 21.59", "O bonded to H and 2 Hf, 0.6 Å deep: 536.22", "O bonded to 3 Hf, 1.3 Å deep: 534.75", "O bonded to 3 Hf, 1.2 Å deep: 535.15", "Hf bonded to 6 O, 1.9 Å deep: 21.52", "O bonded to 4 Hf, 2.8 Å deep: 535.51", "O bonded to 3 Hf, 2.0 Å deep: 534.75", "O bonded to 3 Hf, 1.7 Å deep: 535.11", "O bonded to 3 Hf, 3.2 Å deep: 535.19"], "structure": {"about": "In Å, with z along the outward normal. The atoms with lines are numbered, and the rest of the species and the slab's nearest atoms follow.", "cell_ang": [[11.87, 0.0, 0.0], [-4.945, 11.033, 0.0], [0.0, 0.0, 26.0]], "atoms": ["Hf1 0.00 0.00 0.00", "O2 0.85 1.88 -0.33", "N3 0.95 -1.94 -0.15", "C4 0.52 0.92 2.96", "N5 -0.34 0.26 2.01", "C6 -1.61 -0.16 2.58", "C7 -2.61 0.98 2.79", "Hf8 0.97 -2.11 -2.55", "O9 0.56 0.00 -2.10", "Hf10 1.48 2.00 -2.40", "O11 -1.73 -0.11 -0.78", "C 1.01 -4.22 0.93", "C 0.26 -2.92 0.72", "C 2.22 -1.49 0.47", "H 1.98 -4.08 1.40", "H 1.21 -4.72 -0.02", "H 0.42 -4.90 1.55", "H -0.72 -3.12 0.29", "H 0.10 -2.46 1.71", "H 2.56 -0.55 0.00", "H 3.02 -2.21 0.30", "H 2.10 -1.33 1.55", "H -3.54 0.61 3.22", "H -2.83 1.45 1.83", "H -2.21 1.75 3.46", "H -2.07 -0.90 1.92", "H -1.43 -0.68 3.54", "H 0.76 0.27 3.81", "H 0.08 1.84 3.37", "H 1.47 1.21 2.49", "H 0.51 2.70 0.04", "H -2.60 -1.79 -1.04", "O 2.73 3.53 -2.78", "Hf -1.58 0.38 -2.79", "O 2.45 0.95 -3.92", "O 1.02 -2.29 -4.63", "O 2.08 -3.89 -2.72", "O -0.31 -3.70 -1.99", "O 3.00 -1.50 -2.50", "O -0.31 1.97 -3.57", "O 3.25 1.14 -1.46", "O 0.39 3.89 -2.00", "H 3.05 -5.50 -1.06", "O 3.87 -3.99 -0.81", "O -1.09 -1.60 -3.38", "O 2.52 -6.25 -1.45", "H 4.72 -4.07 -0.37", "Hf 0.81 -5.50 -2.49", "H 3.74 1.87 -1.01", "O -3.54 -0.18 -2.81", "O -3.11 -2.53 -1.43", "O -2.63 2.21 -2.56", "Hf 4.06 -3.32 -2.75", "Hf 4.19 0.11 -3.04", "Hf -2.06 -3.59 -3.05"]}, "run_times": ["the ground state of a slab in VASP, in PBEsol and then r²SCAN and then HSE06, with its answer to a field (152 atoms): 6,586 s on 16 vCPUs (AMD EPYC).", "a core hole of a slab in VASP, in PBEsol and then r²SCAN and then HSE06, 11 runs (152 atoms): 1,924 to 3,239 s each on 16 vCPUs (AMD EPYC, Intel Xeon)."]}